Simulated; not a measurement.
{"formula": "LaRh2GaSn", "space_group": "P4/nmm", "property": "orbital make-up of the electronic states", "method": {"name": "r²SCAN, with Löwdin's projections of the states", "program": "our DFT code", "known_error": "In our tests on 61 crystals, our DFT code and VASP agreed within 0.05 eV on a centre and 1 point on a share nine times in ten, but another choice of orbitals often changes a share by 10 to 60% of itself, and typically moves a centre by 0.1 eV, or by 0.3 for an early metal's d and 0.7 for a metal's p."}, "notes": ["Our DFT code projects the states on free atoms' orbitals, made orthogonal by Löwdin's method, and our own script averages over energy, so counts and shares are approximate.", "A shell's centre is the mean energy of the middle 80% of its filled states, over all its element's atoms, and its marks are the means around their 10% and 90% points. Its count includes its share of the bonds, so a formally empty shell has one too.", "Energies are from the Fermi level, and states are counted down to −12 eV, or −17 for La 5d, Ga 4s, Ga 4p, Sn 5s and Sn 5p. A shell may have gaps between its marks, so its centre is a mean and needn't be a level. Weight in a distant band can pull a mark far out, and the centre too.", "Densities of states are of both spins, and are converged to about 5%, except beside narrow peaks and in dips. Those at the Fermi level are averaged over about 0.1 eV, so beside a steep edge they take in its tail.", "The rest of the states lies in shells that aren't named, such as most elements' outer s, or in no orbital, as between the atoms. Most metals' empty p shells aren't projected on, so their neighbours' counts and shares take in part of that weight.", "The d shell of La is wide enough to take in part of the neighbours' states, so its weight in the filled states and at the Fermi level can be too high.", "The f shell of La is empty in the free atom, so its count is mixed in from other states, and its weight in the filled states and at the Fermi level depends much on the projection.", "These states are calculated without spin–orbit coupling, which would split Sn 5p."], "structure": {"origin_choice": 2, "cell": {"a": 4.446, "c": 10.32}, "sites": [["La", "2c", 0.25, 0.25, 0.2549], ["Rh", "2a", 0.75, 0.25, 0], ["Rh", "2c", 0.25, 0.25, 0.6094], ["Ga", "2b", 0.75, 0.25, 0.5], ["Sn", "2c", 0.25, 0.25, 0.8637]], "relaxed_in": "r²SCAN", "starting_structure": "a calculated one from the Open Quantum Materials Database"}, "values": {"filled_shells": {"La 5d": {"electrons_per_atom": 2.0, "centre_eV": -2.54, "lower_mark_eV": -6.9, "upper_mark_eV": -0.3}, "La 4f": {"electrons_per_atom": 0.2, "centre_eV": -1.8, "lower_mark_eV": -4.5, "upper_mark_eV": -0.2}, "Rh 4d": {"electrons_per_atom": 8.4, "centre_eV": -2.52, "lower_mark_eV": -4.1, "upper_mark_eV": -1.3}, "Ga 4s": {"electrons_per_atom": 1.1, "centre_eV": -6.74, "lower_mark_eV": -8.4, "upper_mark_eV": -2.8}, "Ga 4p": {"electrons_per_atom": 1.9, "centre_eV": -3.01, "lower_mark_eV": -6.3, "upper_mark_eV": -0.3}, "Sn 5s": {"electrons_per_atom": 1.3, "centre_eV": -8.07, "lower_mark_eV": -8.8, "upper_mark_eV": -4.6}, "Sn 5p": {"electrons_per_atom": 2.6, "centre_eV": -3.1, "lower_mark_eV": -4.5, "upper_mark_eV": -0.8}}, "states_at_the_fermi_level_per_eV_per_atom": 0.78, "mean_states_per_eV_per_atom_in_ranges_from_the_fermi_level": {"−1.5 to 0 eV": 0.53, "−0.3 to 0 eV": 0.59, "0 to 0.3 eV": 0.84, "0 to 1.5 eV": 0.59}, "shares_at_the_fermi_level_percent": {"Rh 4d": 30, "La 5d": 27, "Ga 4p": 21, "Sn 5p": 11, "La 4f": 3, "Ga 4s": 1, "Sn 5s": 1, "the rest": 5}, "states_at_the_fermi_level_per_eV_per_atom_of_its_element": {"La 5d": 1.06, "La 4f": 0.11, "Rh 4d": 0.58, "Ga 4s": 0.044, "Ga 4p": 0.82, "Sn 5s": 0.038, "Sn 5p": 0.44}}, "ground_state": {"method": "r²SCAN", "program": "our DFT code", "energy_above_hull_meV_per_atom": 33, "magnetic_order": "none"}, "notes_on_the_results": {"notes": ["Within 1.5 eV of the Fermi level the density of states, per eV and atom and averaged over about 0.1 eV, is highest (1.00) at the lower end of that range. Within 1.5 eV of the Fermi level it is lowest (0.36) at +1.20 eV."]}, "run_times": {"this_property": ["Our DFT code, r²SCAN single point with density of states (10 atoms, 256 k-points, 1,575-point k-mesh for the density of states): 20 s on 16 vCPUs (AMD EPYC)."]}}